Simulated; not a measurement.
{"formula": "Y2V2O7", "space_group": "Fd-3m", "property": "thermal expansion", "method": {"name": "harmonic phonons by finite displacements in r²SCAN+U", "program": "Our DFT code for the forces and phonopy 4.13 for the interpolation, with our own scripts for the force constants and sums", "known_error": "In our tests of r²SCAN, 11 of 136 crystals with a measured structure had an imaginary mode, and in 7 crystals whose lowest mode was at 20i to 73i cm⁻¹, VASP's lay within 9 cm⁻¹ of it."}, "notes": ["Those differ slightly, which adds to the error of any difference between the runs, and can by itself fail a check.", "The remaining notes are on the crystal's structure and ground state.", "r²SCAN+U can choose the wrong magnetic order, or give one to a crystal that really has none.", "A U can give moments to a compound with one d electron that really has none, as it does the metal SrVO₃, and VO₂, whose ions really pair."], "caution": "Some of these results are doubtful; see the notes after them.", "structure": {"origin_choice": 2, "cell": {"a": 10.002}, "sites": [["Y", "16c", 0, 0, 0], ["V", "16d", 0.5, 0.5, 0.5], ["O", "8a", 0.125, 0.125, 0.125], ["O", "48f", 0.4201, 0.125, 0.125]], "relaxed_in": "r²SCAN+U (U = 1 eV on V)", "starting_structure": "a calculated one from the Materials Project"}, "values": {"mean_linear_expansion_at_300_K_1e-6_per_K": null}, "ground_state": {"method": "r²SCAN+U", "program": "our DFT code", "energy_above_hull_meV_per_atom": 40, "magnetic_order": "ferromagnetic"}, "notes_on_the_results": {"notes": ["No expansion was calculated, since the quasi-harmonic approximation needs every phonon to be real.", "There are imaginary modes at 1 of the 3 wavevectors that were calculated. The lowest calculated mode is 190i cm⁻¹ at X. It has 81% of its kinetic energy on O and 15% on V. O moves furthest. So the crystal would distort at 0 K, unless zero-point motion prevents it. Heat can make such a structure stable, which harmonic phonons can't show.", "The remaining notes are on the crystal's structure and ground state.", "Learned potentials relaxed some other structures of this formula and put them higher, and DFT didn't calculate them, so one may still be lower."]}, "run_times": {"this_property": ["Our DFT code, r²SCAN+U single point (22 atoms, 6×6×6 k-mesh, spin-polarised): 16 s on 4 vCPUs (AMD EPYC 9R45).", "Our DFT code, r²SCAN+U single point, 13 runs (spin-polarised): from 73 s (22 atoms, 6×6×6 k-mesh) to 5.1 min (44 atoms, 108 k-points) on 16 vCPUs, summing to 45 min.", "Our DFT code, r²SCAN+U single point (44 atoms, 108 k-points, spin-polarised): 9 s on one H100 GPU.", "Our DFT code, r²SCAN+U single point, 5 runs (22 atoms, 6×6×6 k-mesh, spin-polarised): 16 to 18 min each on 4 vCPUs, summing to 85 min.", "Our DFT code, PBEsol+U single point, 5 runs (22 atoms, spin-polarised): from 5 s (3×3×3 k-mesh, light settings) to 38 s (6×6×6 k-mesh) on 4 vCPUs, summing to 73 s.", "Our DFT code, PBEsol+U search for the lowest filling of the orbitals, 2 runs (22 atoms, 2×2×2 k-mesh, spin-polarised, light settings): 8 to 14 s each on 4 vCPUs.", "Our DFT code, PBEsol+U relaxation (22 atoms, 4×4×4 k-mesh, spin-polarised, 5 steps): 12 s on 4 vCPUs (Intel Xeon 6975P-C).", "Our DFT code, PBEsol+U single point with band energies, 2 runs (22 atoms, 6×6×6 k-mesh, spin-polarised): 16 s (bands at 12 k-points) and 27 s (bands at 30 k-points) on 4 vCPUs.", "Our DFT code, PBEsol+U DFPT permittivity and Born charges with their ground state (22 atoms, 5×5×5 k-mesh, 6×6×6 k-mesh for the field's response in a reduced basis, spin-polarised): 2.1 min on 16 vCPUs (AMD EPYC).", "phonopy, phonon spectrum and thermal properties from given force constants (22 atoms): 5 s on 4 vCPUs (AMD EPYC).", "phonopy, phonon density of states from given force constants (22 atoms): 3 s on 4 vCPUs (AMD EPYC).", "Together these used 18 vCPU-hours and 9 s of an H100."]}}